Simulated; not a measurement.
{"material": "Nb(110) on Al₂O₃(01−12) (corundum structure)", "family": "metal films on oxides and halides", "design": {"metal": "Nb(110)", "substrate": "Al2O3(01-12)"}, "interface": "Nb(110) on Al₂O₃(01−12) (corundum structure)", "metal_structure": "bcc", "model": "A clean film on a clean face, at 0 K. It is strained to a common cell with at least six of its atoms to a layer, and never to a smaller one or a multiple of that, even where the two lattices match, so it usually meets the face at many different sites. The work of adhesion is the work to part them, or twice the metal's surface energy if that is less. The contact angle follows from it by the Young–Dupré equation.", "method": "r²SCAN+rVV10 with PAW at 450 eV, in the DFT code. The learned potential PET-MAD searched for the face's reconstruction and the film's placing, and DFT relaxed the lowest that it found, with the ceramic's lower half held and the film's outer layers rigid. There is no dipole correction. Each material's crystal and surface energy, and an insulator's band edges, were calculated once beforehand, and aren't among this design's timed runs.", "check_against_measurements": {"summary": "The work of adhesion was compared with published wetting, mostly read at second hand (Harding 1970, Ogino 1973, Li 1992, Gladkikh 2015, and others). Nearly all is of liquid drops, whose works were divided by 0.78, the median ratio of the liquids' measured tensions to the calculated surface energies. On 46 pairs, changes were 0.73 J/m² off, against 0.84 for predicting none, but changes of substrate alone were no better than predicting none, and Fe, Co and Ni on silica came out about 1 J/m² too low. So the least change is supported only for a change of metal. A single contact angle, fitted to all pairs, does better, at 0.60. Pairs that reacted in the laboratory were left out, though some are allowed here, such as Ti on MgO. The angle was not scored, and the height and the barrier are unchecked. Three pairs that were found later, on Y₂O₃ and BaTiO₃, were missed by 0.4 to 0.6 J/m², and leave those figures nearly as they are. Only 16 of the listed crystals were compared, so the rest are unchecked, as are films of Sb, Bi and compounds.", "properties": {"work of adhesion": {"bar": "missed, with an error in a change of 0.73 J/m² where at most 0.45 was allowed, and 73% of signs right where 80% were needed", "least_change_taken_as_resolved": "0.8 J/m²"}}, "failed": {"a work of adhesion's change between two substrates": "an error in a change of 0.68 J/m², against a bar of 0.45 and 0.60 for predicting no change"}}, "known_limit": "The work to part is the strained film's, while the metal's surface energy is the unstrained one. The contact angle, the cap on the work of adhesion and any interface energy therefore mix the two, and may be biased where the strain changes the film's area by over 5%, as it does in this cell. The size of that bias wasn't calculated.", "work_of_adhesion_J_per_m2": 1.92, "work_to_part_J_per_m2": 1.92, "work_to_part_before_sides_relax_J_per_m2": 2.61, "work_to_part_by_PET_MAD_J_per_m2": 1.48, "given_back_as_sides_relax_J_per_m2": {"film": 0.17, "ceramic": 0.52}, "contact_angle_degrees": 103, "metal_surface_energy_J_per_m2": 2.48, "ceramic_surface_energy_mean_of_both_faces_J_per_m2": 2.17, "first_layer_above_highest_ceramic_atom_angstrom": 2.05, "first_layer_to_nearest_ceramic_atom": {"Nb–O": {"least_angstrom": 2.13, "mean_angstrom": 2.54, "film_atoms": 6, "film_atoms_near_the_least": 3, "near_means_within_angstrom": 0.35}, "Nb–Al": {"least_angstrom": 2.78, "mean_angstrom": 2.92, "film_atoms": 6, "film_atoms_near_the_least": 6, "near_means_within_angstrom": 0.35}}, "in_the_top_angstrom_of_a_cell_of_the_bare_face": "4 O and 2 Al", "area_angstrom2": 48.7, "film_principal_strains": [0.0359, 0.0196], "angle_as_laid_between_film_shortest_in_plane_bond_and_face_shortest_repeat_degrees": 35.7, "k_mesh": [5, 3, 1], "electron_barrier_with_HSE06_edges_eV": 3.57, "ceramic_HSE06_gap_on_its_mesh_eV": 8.16, "barrier_range_over_the_middle_atoms_eV": 0.25, "barrier_definition": "The bulk's HSE06 conduction edge, lined up on the electrostatic potential at the slab's middle atoms, less the slab's r²SCAN+rVV10 Fermi level. The range is the span of those atoms' line-ups. That span is between single sites of a thin, relaxed slab, and isn't the mean's error. In 173 test designs the innermost atoms alone moved the mean by at most about 0.25 eV.", "bulk_HSE06_and_r2SCAN_edges_seconds_on_16_CPUs": 27, "structure_relaxed_by_PET_MAD": {"cell_angstrom": [[4.752, 0.0, 0.0], [0.0, 10.241, 0.0], [0.0, 0.0, 29.065]], "elements": ["O", "O", "O", "O", "Al", "Al", "Al", "Al", "O", "O", "O", "O", "Al", "Al", "Al", "Al", "O", "O", "O", "O", "O", "O", "O", "O", "Al", "Al", "Al", "Al", "O", "O", "O", "O", "Al", "Al", "Al", "Al", "O", "O", "O", "O", "O", "O", "O", "O", "Al", "Al", "Al", "Al", "O", "O", "O", "O", "Al", "Al", "Al", "Al", "O", "O", "O", "O", "Nb", "Nb", "Nb", "Nb", "Nb", "Nb", "Nb", "Nb", "Nb", "Nb", "Nb", "Nb", "Nb", "Nb", "Nb", "Nb", "Nb", "Nb", "Nb", "Nb", "Nb", "Nb", "Nb", "Nb"], "positions_angstrom": [[1.61, 4.013, 5.5], [1.61, 9.134, 5.5], [0.765, 1.453, 5.5], [0.765, 6.573, 5.5], [2.241, 0.559, 5.905], [2.241, 5.68, 5.905], [0.134, 3.12, 5.905], [0.134, 8.24, 5.905], [3.822, 4.595, 6.42], [3.822, 9.716, 6.42], [3.305, 2.035, 6.42], [3.305, 7.155, 6.42], [2.391, 3.477, 7.186], [2.391, 8.597, 7.186], [4.736, 0.916, 7.186], [4.736, 6.037, 7.186], [1.642, 0.176, 7.635], [1.642, 5.297, 7.635], [0.733, 2.736, 7.635], [0.733, 7.857, 7.635], [4.014, 1.002, 8.912], [4.014, 6.122, 8.912], [3.113, 3.562, 8.912], [3.113, 8.683, 8.912], [0.002, 2.791, 9.304], [0.002, 7.911, 9.304], [2.374, 0.23, 9.304], [2.374, 5.351, 9.304], [1.456, 1.672, 9.998], [1.456, 6.793, 9.998], [0.92, 4.233, 9.998], [0.92, 9.353, 9.998], [-0.0, 0.551, 10.694], [-0.003, 5.681, 10.682], [2.385, 3.118, 10.684], [2.368, 8.238, 10.694], [4.027, 2.346, 11.081], [4.013, 7.471, 11.065], [3.11, 4.908, 11.067], [3.105, 10.024, 11.083], [1.686, 3.216, 12.402], [1.632, 8.3, 12.41], [0.73, 0.635, 12.403], [0.704, 5.755, 12.4], [2.345, 5.01, 12.747], [2.362, 10.092, 12.782], [4.811, 2.419, 12.755], [4.727, 7.56, 12.763], [3.862, 3.845, 13.514], [3.804, 8.981, 13.523], [3.32, 1.284, 13.546], [3.284, 6.427, 13.468], [2.439, 2.788, 14.18], [2.333, 7.872, 14.216], [-0.007, 0.225, 14.231], [-0.03, 5.33, 14.168], [1.686, 4.577, 14.558], [1.574, 9.601, 14.519], [0.82, 1.991, 14.473], [0.693, 7.039, 14.581], [3.424, 10.98, 16.882], [5.647, 12.578, 16.556], [3.371, 14.344, 16.68], [6.055, 16.121, 16.492], [3.855, 17.773, 16.717], [6.065, 9.285, 16.63], [3.568, 9.221, 18.954], [5.838, 10.956, 18.955], [3.429, 12.691, 18.946], [5.849, 14.384, 18.885], [3.579, 16.062, 18.853], [6.006, 17.76, 18.941], [3.519, 10.955, 21.234], [5.895, 12.662, 21.234], [3.519, 14.369, 21.234], [5.895, 16.076, 21.234], [3.519, 17.783, 21.234], [5.895, 9.248, 21.234], [3.519, 9.248, 23.565], [5.896, 10.955, 23.565], [3.519, 12.662, 23.565], [5.896, 14.369, 23.565], [3.519, 16.076, 23.565], [5.896, 17.783, 23.565]]}, "structure_relaxed_by_DFT": {"cell_angstrom": [[4.752, 0.0, 0.0], [0.0, 10.241, 0.0], [0.0, 0.0, 29.065]], "elements": ["O", "O", "O", "O", "Al", "Al", "Al", "Al", "O", "O", "O", "O", "Al", "Al", "Al", "Al", "O", "O", "O", "O", "O", "O", "O", "O", "Al", "Al", "Al", "Al", "O", "O", "O", "O", "Al", "Al", "Al", "Al", "O", "O", "O", "O", "O", "O", "O", "O", "Al", "Al", "Al", "Al", "O", "O", "O", "O", "Al", "Al", "Al", "Al", "O", "O", "O", "O", "Nb", "Nb", "Nb", "Nb", "Nb", "Nb", "Nb", "Nb", "Nb", "Nb", "Nb", "Nb", "Nb", "Nb", "Nb", "Nb", "Nb", "Nb", "Nb", "Nb", "Nb", "Nb", "Nb", "Nb"], "positions_angstrom": [[1.61, 4.013, 5.5], [1.61, 9.134, 5.5], [0.765, 1.453, 5.5], [0.765, 6.573, 5.5], [2.241, 0.559, 5.905], [2.241, 5.68, 5.905], [0.134, 3.12, 5.905], [0.134, 8.24, 5.905], [3.822, 4.595, 6.42], [3.822, 9.716, 6.42], [3.305, 2.035, 6.42], [3.305, 7.155, 6.42], [2.391, 3.477, 7.186], [2.391, 8.597, 7.186], [4.736, 0.916, 7.186], [4.736, 6.037, 7.186], [1.642, 0.176, 7.635], [1.642, 5.297, 7.635], [0.733, 2.736, 7.635], [0.733, 7.857, 7.635], [4.014, 1.002, 8.912], [4.014, 6.122, 8.912], [3.113, 3.562, 8.912], [3.113, 8.683, 8.912], [0.002, 2.791, 9.304], [0.002, 7.911, 9.304], [2.374, 0.23, 9.304], [2.374, 5.351, 9.304], [1.456, 1.672, 9.998], [1.456, 6.793, 9.998], [0.92, 4.233, 9.998], [0.92, 9.353, 9.998], [0.002, 0.55, 10.698], [-0.004, 5.678, 10.687], [2.38, 3.116, 10.69], [2.368, 8.235, 10.697], [4.023, 2.347, 11.073], [4.015, 7.468, 11.051], [3.108, 4.905, 11.062], [3.106, 10.025, 11.066], [1.669, 3.219, 12.395], [1.633, 8.301, 12.398], [0.736, 0.639, 12.391], [0.702, 5.759, 12.395], [2.343, 5.004, 12.753], [2.373, 10.092, 12.774], [4.792, 2.42, 12.762], [4.728, 7.565, 12.755], [3.838, 3.858, 13.516], [3.815, 8.991, 13.483], [3.318, 1.295, 13.524], [3.275, 6.432, 13.445], [2.409, 2.787, 14.174], [2.332, 7.885, 14.215], [0.019, 0.223, 14.212], [-0.034, 5.352, 14.147], [1.654, 4.588, 14.545], [1.609, 9.624, 14.493], [0.797, 1.999, 14.464], [0.672, 7.07, 14.569], [3.366, 10.955, 16.761], [5.608, 12.564, 16.571], [3.455, 14.347, 16.662], [6.162, 16.119, 16.46], [3.892, 17.736, 16.647], [6.04, 9.263, 16.614], [3.577, 9.223, 18.862], [5.859, 10.942, 18.876], [3.493, 12.679, 18.865], [5.92, 14.384, 18.779], [3.622, 16.051, 18.805], [6.028, 17.755, 18.861], [3.557, 10.95, 21.076], [5.933, 12.656, 21.076], [3.557, 14.363, 21.076], [5.933, 16.07, 21.076], [3.557, 17.777, 21.076], [5.933, 9.243, 21.076], [3.557, 9.243, 23.406], [5.933, 10.95, 23.406], [3.557, 12.656, 23.406], [5.933, 14.363, 23.406], [3.557, 16.07, 23.406], [5.933, 17.777, 23.406]]}, "run_times": ["search of a film's placings with PET-MAD (84 atoms): 46 s on 16 vCPUs (AMD EPYC).", "r²SCAN+rVV10 relaxation of a slab, 5 runs (24 to 84 atoms): 26 to 140 s each on 16 vCPUs (AMD EPYC).", "r²SCAN+rVV10 levels of a slab (84 atoms): 44 s on 16 vCPUs (Intel Xeon)."]}